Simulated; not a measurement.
{"material": "amorphous SiO₂/largely crystalline HfO₂ with an oxide layer of 50% Al and 50% Tc", "family": "dipole layers between amorphous silica and largely crystalline hafnia", "design": {"dopant": "Tc", "codopant": "Al", "share": 50}, "added_cations_1e14_per_cm2": {"Al": 3.63, "Tc": 3.63}, "method": "Learned potentials made this structure. NEP89 quenched the two films, and PET-MAD relaxed them, and then, with every mass set to 25 u, melted the middle of the stack at 5000 K, held it at 3200 K for 4.5 ps, cooled it to 1400 K in 9 ps and then to 100 K, and relaxed it. r²SCAN at 500 eV (PAW, Γ point, dipole correction) then relaxed it for up to 12 steps, towards 0.12 eV/Å. Atoms tagged 0 stayed where the potentials put them, and those tagged 2 moved as one body. The undoped stacks' and crystalline oxides' values were calculated beforehand in the DFT code, with the same PAW files. A threshold shift is the vacuum step of a blank, which is the same stack with a layer of HfO₂, less this stack's. In trials with Tc alone, no chain of bonds joined the silica to the hafnia in 8 of 11 cells. The shift of such a cell is that of two separate faces with the oxide between them, and not of a bonded gate stack.", "check_against_measurements": "This method missed its check: for six elements, differences between mean shifts were 0.32 V off, where 0.25 was allowed and predicting no change gives 0.44. That supports a large change's direction, and not its size. The other quantities are unchecked. Measured with Al alone, in other stacks: +40 mV for each 10¹⁴/cm² (Suarez-Segovia et al., IEEE Electron Device Letters), and +0.12 V for 0.56 nm of its oxide (Zheng et al., IEEE Transactions on Electron Devices, 2022). No measured shift was compared for Tc.", "limits": "There is no silicon channel, gate metal or fixed charge, and the layer was put at the interface by hand. The potentials have no explicit long-range electrostatics. PET-MAD's energies favour large dipoles more than r²SCAN's do, so it probably exaggerates differences between layers. The slab's free faces can set its gap. The melt's height is fixed by an assumed volume for each oxide, which the added thickness mostly repeats.", "note": "This is one small glass. Its step scatters from glass to glass by 0.6 to 1.2 V, depending on the layer, so only the mean of many is a prediction. A state's shares are as the DFT code divides it among the atoms, and another division would give other shares.", "zero_of_the_shifts": "The blank only adds HfO₂ to HfO₂, which should shift nothing, yet its vacuum step lies 0.26 ± 0.05 V from that of the stack with no layer, for an unknown cause. So the zero of these shifts is unsure by about that much, and those from the blank were mostly more negative than the measured ones.", "r2SCAN": {"vacuum_step_hafnia_less_silica_eV": -0.037, "slab_gap_eV": 0.465, "highest_filled_state_shares": {"O": 0.96, "Si": 0.0, "Hf": 0.04, "Al": 0.0, "Tc": 0.0}, "lowest_empty_state_shares": {"O": 0.5, "Si": 0.02, "Hf": 0.0, "Al": 0.0, "Tc": 0.48}, "threshold_shift_V": -1.966, "largest_force_left_eV_per_angstrom": 0.101, "dopants": {"Al": {"effective_coordination_number": 3.81, "oxygen_bond_angstrom": 1.761, "share_of_its_oxygens_on_Si": 0.33, "share_of_its_oxygens_on_Hf": 0.53}, "Tc": {"effective_coordination_number": 3.91, "oxygen_bond_angstrom": 1.714, "share_of_its_oxygens_on_Si": 0.12, "share_of_its_oxygens_on_Hf": 0.38}}, "Si_O_Si_bridges": 44, "oxygens_on_one_Si": 8, "O_O_bonds": 0}, "structure_from_the_learned_potentials": {"cell_angstrom": [10.5, 10.5, 31.0], "elements": "O O Si O Si Si Si O O O O Si O O O O O O O Si O Si O Si O Si Si O O Si O Si O O O O O Si O O Si O Si Si O O Si O O O O Si Si O O O Si O Si O O O O O O O O Si O Si Si O Hf O O Hf O Hf O O Hf O Hf O O O O O Hf Hf O O Hf O O O O Hf O O Hf O O O O O O O Hf Hf O O O O Hf O Hf O Hf Hf O O Hf Hf Hf O O Hf O O Hf O Hf O O O O Hf O Hf O O O O O O O O Al O O Tc Al O Al Tc O O O O Tc Tc O O Al O O O O O O O", "tags": "0111000110110110100101010110110110111100010001011111101100011000100111012211111112222121122112112121121111221221212222211222112122222111221121211111111111111111111111111111", "positions_angstrom": [[1.367, 3.552, 9.224], [3.185, 5.317, 10.473], [7.308, 4.186, 9.514], [4.985, 3.472, 12.388], [2.68, 0.043, 7.429], [1.785, 3.06, 7.728], [7.221, 2.867, 6.113], [4.456, 9.968, 13.583], [8.81, 8.207, 10.71], [1.906, 1.447, 7.661], [6.543, 9.371, 11.754], [3.742, 6.42, 11.527], [5.672, 4.278, 8.816], [3.473, 8.044, 14.927], [5.032, 6.0, 12.432], [3.459, 10.0, 8.775], [8.965, 1.913, 18.133], [0.466, 3.497, 6.803], [2.461, 7.602, 8.755], [1.475, 2.753, 16.19], [6.526, 1.433, 5.712], [3.304, 9.708, 14.682], [8.234, 2.994, 7.465], [7.756, 9.497, 10.694], [9.153, 5.465, 6.735], [5.858, 4.667, 13.044], [8.306, 1.128, 13.933], [6.089, 9.77, 6.946], [6.555, 2.887, 10.391], [5.767, 10.448, 12.731], [8.081, 5.749, 9.054], [10.068, 9.28, 10.818], [1.981, 3.621, 11.953], [5.876, 3.805, 6.326], [0.841, 1.412, 12.586], [1.788, 9.987, 14.158], [7.38, 4.702, 12.435], [2.527, 3.804, 10.442], [10.291, 7.312, 8.048], [7.688, 7.738, 7.523], [4.943, 3.433, 7.637], [0.561, 9.283, 12.079], [8.811, 6.591, 7.856], [9.366, 3.856, 6.583], [3.839, 0.305, 6.281], [3.858, 7.907, 10.857], [5.399, 0.698, 6.678], [3.761, 2.745, 10.216], [10.076, 3.85, 12.655], [10.442, 8.861, 19.649], [2.498, 6.575, 12.658], [0.906, 2.988, 12.984], [8.575, 3.623, 12.048], [5.242, 8.067, 8.736], [8.682, 3.826, 10.421], [1.348, 3.023, 14.565], [3.756, 8.474, 9.307], [8.5, 3.417, 5.193], [6.584, 8.789, 8.113], [5.203, 1.013, 11.652], [8.792, 4.81, 14.776], [1.533, 9.385, 7.133], [3.312, 3.668, 7.426], [7.314, 9.8, 9.162], [9.571, 0.045, 13.869], [0.505, 9.265, 9.525], [5.182, 1.82, 7.868], [0.55, 10.446, 13.203], [8.205, 2.184, 12.708], [5.141, 2.527, 11.096], [1.046, 8.33, 8.311], [9.003, 0.05, 10.972], [8.31, 9.851, 24.272], [4.812, 0.787, 25.799], [5.69, 2.351, 17.026], [1.806, 7.518, 19.249], [1.055, 7.106, 21.266], [2.794, 3.828, 21.287], [7.724, 4.213, 17.008], [1.16, 4.276, 19.875], [10.305, 5.444, 21.047], [10.058, 5.719, 23.991], [1.306, 4.6, 24.276], [3.06, 0.463, 23.988], [3.058, 5.711, 23.981], [0.122, 6.358, 18.765], [10.06, 0.468, 23.98], [4.66, 9.95, 22.113], [9.818, 8.263, 17.779], [6.56, 7.187, 25.373], [1.308, 0.785, 25.801], [2.61, 6.02, 18.097], [4.571, 5.558, 19.011], [1.305, 3.227, 25.75], [1.194, 4.64, 22.242], [6.555, 8.359, 20.59], [4.805, 3.229, 25.754], [6.583, 3.53, 21.63], [3.058, 3.185, 23.794], [3.365, 10.34, 16.139], [6.429, 10.373, 21.151], [8.307, 6.039, 25.807], [2.936, 2.607, 16.813], [8.968, 7.022, 21.436], [3.21, 5.984, 20.596], [6.786, 10.183, 18.965], [10.058, 8.442, 23.793], [6.559, 8.44, 23.79], [6.842, 6.799, 21.706], [10.06, 7.189, 25.378], [4.809, 6.038, 25.796], [0.642, 3.884, 16.982], [10.06, 3.192, 23.792], [6.689, 3.056, 19.409], [3.06, 7.184, 25.369], [3.059, 8.436, 23.785], [10.061, 1.935, 25.374], [6.561, 0.468, 23.982], [6.56, 1.933, 25.378], [3.092, 0.195, 20.842], [4.848, 0.907, 20.012], [8.31, 0.786, 25.8], [1.309, 9.85, 24.272], [3.06, 1.934, 25.378], [10.072, 8.779, 21.611], [4.726, 4.063, 22.129], [8.309, 8.481, 25.746], [3.213, 7.52, 21.938], [4.808, 8.479, 25.743], [8.311, 3.227, 25.748], [4.809, 4.596, 24.275], [6.56, 5.715, 23.984], [8.31, 4.602, 24.278], [4.963, 6.952, 22.363], [5.02, 7.662, 18.593], [8.175, 4.682, 22.098], [1.311, 8.479, 25.744], [4.81, 9.85, 24.272], [2.409, 1.944, 21.277], [4.227, 2.002, 18.293], [1.311, 6.038, 25.802], [8.349, 9.776, 22.061], [6.554, 3.189, 23.797], [9.483, 7.045, 13.318], [3.918, 3.634, 19.419], [1.39, 8.741, 17.553], [3.366, 5.184, 15.015], [9.223, 9.907, 17.041], [5.92, 3.899, 16.243], [7.008, 6.924, 14.545], [1.072, 6.565, 15.097], [2.602, 6.548, 14.461], [9.478, 1.022, 16.611], [6.219, 5.472, 20.335], [2.005, 10.409, 17.267], [6.492, 8.575, 18.331], [6.863, 0.38, 13.837], [7.911, 7.571, 18.448], [5.895, 4.347, 14.599], [0.785, 1.209, 16.537], [8.08, 3.379, 18.462], [8.642, 6.486, 14.672], [2.679, 0.555, 18.744], [7.116, 1.687, 21.483], [1.168, 4.939, 18.254], [9.331, 7.156, 16.184], [6.363, 8.909, 16.697], [3.114, 8.657, 20.264], [1.394, 9.711, 22.091], [5.259, 5.079, 17.303], [9.036, 4.352, 19.485], [8.556, 1.79, 15.376]]}, "structure_after_r2SCAN": {"cell_angstrom": [10.5, 10.5, 31.0], "elements": "O O Si O Si Si Si O O O O Si O O O O O O O Si O Si O Si O Si Si O O Si O Si O O O O O Si O O Si O Si Si O O Si O O O O Si Si O O O Si O Si O O O O O O O O Si O Si Si O Hf O O Hf O Hf O O Hf O Hf O O O O O Hf Hf O O Hf O O O O Hf O O Hf O O O O O O O Hf Hf O O O O Hf O Hf O Hf Hf O O Hf Hf Hf O O Hf O O Hf O Hf O O O O Hf O Hf O O O O O O O O Al O O Tc Al O Al Tc O O O O Tc Tc O O Al O O O O O O O", "tags": "0111000110110110100101010110110110111100010001011111101100011000100111012211111112222121122112112121121111221221212222211222112122222111221121211111111111111111111111111111", "positions_angstrom": [[1.367, 3.552, 9.224], [3.102, 5.49, 10.486], [7.289, 4.229, 9.516], [5.002, 3.703, 12.509], [2.68, 0.043, 7.429], [1.785, 3.06, 7.728], [7.221, 2.867, 6.113], [4.421, 10.135, 13.622], [8.828, 8.412, 10.868], [1.906, 1.447, 7.661], [6.547, 9.663, 11.774], [3.716, 6.577, 11.523], [5.672, 4.278, 8.816], [3.412, 8.405, 15.136], [5.121, 6.222, 12.217], [3.459, 10.0, 8.775], [8.878, 2.751, 18.026], [0.466, 3.497, 6.803], [2.461, 7.602, 8.755], [1.358, 3.46, 16.156], [6.526, 1.433, 5.712], [3.247, 10.059, 14.732], [8.234, 2.994, 7.465], [7.763, 9.678, 10.713], [9.153, 5.465, 6.735], [5.927, 4.97, 12.941], [8.273, 1.371, 13.894], [6.089, 9.77, 6.946], [6.508, 3.052, 10.505], [5.735, 10.664, 12.799], [8.081, 5.749, 9.054], [10.082, 9.498, 10.808], [1.902, 3.841, 11.93], [5.876, 3.805, 6.326], [0.806, 1.745, 12.859], [1.711, 10.168, 14.203], [7.414, 4.862, 12.284], [2.48, 3.952, 10.441], [10.291, 7.312, 8.048], [7.688, 7.738, 7.523], [4.943, 3.433, 7.637], [0.62, 9.726, 12.004], [8.811, 6.591, 7.856], [9.366, 3.856, 6.583], [3.839, 0.305, 6.281], [3.797, 8.066, 10.878], [5.399, 0.698, 6.678], [3.749, 2.936, 10.299], [9.973, 4.096, 12.599], [10.34, 9.727, 19.468], [2.621, 6.789, 12.8], [0.83, 3.348, 13.024], [8.55, 3.724, 11.927], [5.242, 8.067, 8.736], [8.701, 3.789, 10.301], [1.269, 3.707, 14.54], [3.756, 8.474, 9.307], [8.5, 3.417, 5.193], [6.584, 8.789, 8.113], [5.1, 1.23, 11.769], [8.945, 5.507, 14.703], [1.533, 9.385, 7.133], [3.312, 3.668, 7.426], [7.314, 9.8, 9.162], [9.481, 0.225, 13.849], [0.505, 9.265, 9.525], [5.182, 1.82, 7.868], [0.502, 10.721, 13.264], [8.192, 2.283, 12.562], [5.096, 2.734, 11.22], [1.046, 8.33, 8.311], [9.008, 0.264, 10.814], [8.184, 10.914, 24.073], [4.686, 1.85, 25.6], [5.599, 3.198, 16.946], [1.703, 8.387, 19.147], [0.896, 8.048, 21.138], [2.668, 4.741, 21.138], [7.65, 5.044, 16.855], [1.02, 5.175, 19.762], [10.138, 6.386, 20.939], [9.932, 6.782, 23.791], [1.18, 5.663, 24.077], [2.934, 1.526, 23.788], [2.932, 6.774, 23.782], [-0.001, 7.214, 18.622], [9.934, 1.532, 23.78], [4.578, 10.988, 21.952], [9.697, 9.038, 17.648], [6.434, 8.25, 25.173], [1.182, 1.848, 25.601], [2.484, 6.861, 17.921], [4.456, 6.459, 18.842], [1.179, 4.291, 25.551], [1.113, 5.658, 22.072], [6.42, 9.346, 20.381], [4.679, 4.292, 25.555], [6.467, 4.524, 21.461], [2.932, 4.248, 23.595], [3.306, 10.942, 16.046], [6.303, 11.355, 20.938], [8.181, 7.102, 25.607], [2.837, 3.296, 16.7], [8.827, 8.017, 21.274], [3.065, 6.919, 20.388], [6.566, 11.09, 18.676], [9.932, 9.505, 23.594], [6.433, 9.503, 23.59], [6.719, 7.812, 21.511], [9.934, 8.252, 25.179], [4.683, 7.101, 25.596], [0.56, 4.62, 16.937], [9.934, 4.256, 23.593], [6.612, 4.033, 19.225], [2.934, 8.247, 25.17], [2.933, 9.5, 23.586], [9.935, 2.999, 25.175], [6.435, 1.531, 23.783], [6.434, 2.997, 25.178], [2.948, 1.097, 20.74], [4.745, 1.854, 19.879], [8.184, 1.849, 25.601], [1.183, 10.914, 24.072], [2.934, 2.997, 25.179], [9.935, 9.77, 21.429], [4.6, 5.041, 21.927], [8.183, 9.544, 25.546], [3.043, 8.353, 21.851], [4.682, 9.542, 25.544], [8.185, 4.29, 25.548], [4.683, 5.659, 24.076], [6.434, 6.778, 23.785], [8.184, 5.666, 24.078], [4.839, 7.92, 22.194], [4.853, 8.578, 18.446], [8.097, 5.668, 21.891], [1.185, 9.542, 25.545], [4.684, 10.913, 24.072], [2.255, 2.874, 21.06], [4.13, 2.862, 18.207], [1.185, 7.101, 25.602], [8.231, 10.792, 21.838], [6.428, 4.252, 23.597], [10.033, 7.491, 13.161], [3.813, 4.548, 19.253], [1.274, 9.544, 17.412], [3.492, 5.589, 15.192], [8.987, 10.677, 17.013], [5.864, 4.728, 16.177], [7.373, 7.633, 13.931], [1.11, 6.776, 15.193], [2.651, 6.884, 14.6], [9.369, 1.756, 16.592], [6.096, 6.438, 20.171], [1.95, 11.173, 17.169], [6.339, 9.455, 18.101], [6.814, 0.647, 13.9], [7.753, 8.425, 18.259], [5.993, 5.031, 14.51], [0.676, 1.925, 16.489], [8.037, 4.256, 18.326], [8.927, 7.162, 14.402], [2.607, 1.357, 18.629], [7.012, 2.693, 21.234], [1.05, 5.787, 18.139], [9.402, 8.02, 15.899], [6.178, 9.678, 16.453], [2.943, 9.553, 20.211], [1.234, 10.757, 21.892], [5.217, 5.997, 17.136], [8.971, 5.266, 19.316], [8.574, 2.288, 15.172]]}, "run_times": ["melt and quench of 2 cells with the learned potential PET-MAD, 64 runs (172 atoms): 3,551 to 6,414 s each on 4 vCPUs (AMD EPYC, Intel Xeon).", "r²SCAN relaxation, 128 runs (172 atoms): 168 to 1,793 s each on 16 vCPUs (AMD EPYC, Intel Xeon).", "HSE06 single point, 2 runs (172 atoms): 1,101 to 1,253 s each on 16 vCPUs (AMD EPYC, Intel Xeon)."]}